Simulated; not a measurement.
{"formula": "Cu2MnGeSe4", "space_group": "Pmn2_1", "property": "dielectric response", "method": {"name": "r²SCAN finite displacements for the vibrations and the Born charges, by forces and Berry phases, and PBEsol+U (U = 3.9 eV on Mn) perturbation theory for the electronic permittivity, at 0 K, in its magnetic order and averaged over that order's domains", "program": "dft", "known_error": "In our tests on magnetic insulators, nearly all with a U, PBEsol's electronic permittivity on its own structures was typically 17% above the measured one (17 crystals, whose mean errors ran from 5 to 40%), and in CrN, where it stood in as it does here, both permittivities were about 35% above those of one measured film."}, "notes": ["The remaining notes are on the crystal's structure and ground state.", "r²SCAN can choose the wrong magnetic order, or give one to a crystal that really has none."], "caution": "Some of these results are doubtful; see the notes after them.", "values": {"static_permittivity": null, "electronic_permittivity": null, "ionic_permittivity": null, "refractive_index": null, "principal_refractive_indices": null, "birefringence": null, "reflectance_below_the_gap": null, "electronic_polarisability_Å3_per_formula_unit": null, "static_permittivity_tensor": null, "electronic_permittivity_tensor": null, "born_charges_e": null, "infrared_active_frequencies_cm-1": null, "permittivity_that_each_adds": null, "other_optical_frequencies_cm-1": null, "highest_polar_longitudinal_frequency_cm-1": null}, "structure": {"cell": {"a": 7.981, "b": 6.835, "c": 6.551}, "sites": [["Cu", "4b", 0.2489, 0.173, 0], ["Mn", "2a", 0, 0.3419, 0.4932], ["Ge", "2a", 0, 0.671, 0.9933], ["Se", "2a", 0, 0.3377, 0.881], ["Se", "2a", 0, 0.6884, 0.3602], ["Se", "4b", 0.241, 0.8423, 0.8661]], "relaxed_in": "r²SCAN", "starting_structure": "a calculated one from the Open Quantum Materials Database"}, "ground_state": {"method": "r²SCAN", "program": "dft", "energy_above_hull_meV_per_atom": 12, "magnetic_order": "antiferromagnetic"}, "notes_on_the_results": {"notes": ["Those differ slightly, which adds to the error of any difference between the runs, and can by itself fail a check.", "Perturbation theory here doesn't take r²SCAN with spin, so the electronic permittivity is PBEsol+U's, on the same structure. HSE06 gave no electronic permittivity. One of its runs stopped before its end. So PBEsol stood in for HSE06, with a U of 3.9 eV on Mn. In our tests PBEsol+U's value was 8 to 34% above HSE06's in seven magnets, and 81% in one with a narrow gap, so it doesn't compare well with another crystal's in HSE06.", "The numbers that follow are only as calculated, and are too unsure to count as results. In PBEsol+U the least direct gap is only 0.21 eV, under our limit of 0.3 eV, below which the response to a field may not be converged.", "Electronic permittivity ε∞, with the ions held: 11.42 along a, 12.46 along b and 12.32 along c, with a mean of 12.07. Well below the gap and above the vibrations, the mean gives a refractive index of 3.474, and the birefringence is 0.152.", "Born charges in e, as means over directions: Cu +0.78, Mn +2.01 (principal values +1.74, +2.13 and +2.17), Ge +2.57, Se1 −1.61 (principal values −2.56, −1.47 and −0.81), Se2 −1.44 (principal values −2.24, −1.26 and −0.84), Se3 −1.54 (principal values −2.29, −1.31 and −1.04). For a shift and a field along c they are +0.82, +2.12, +2.76, −2.22, −1.89 and −1.20.", "Static permittivity, with the ions free and the cell held: 13.5 along a, 13.9 along b and 14.4 along c, with a mean of 13.9. Of the 1.86 that the ions add to the mean permittivity, 0.23 comes from the vibration at 254 cm⁻¹ (kinetic energy 56% Ge and 44% Se), 0.23 from that at 252 cm⁻¹ (57% Ge and 43% Se) and 0.20 from that at 201 cm⁻¹ (50% Se and 42% Mn). The lowest vibration that adds 0.1 or more is at 188 cm⁻¹ (77% Se and 20% Cu), and adds 0.11. The polar vibrations' mean frequency, weighted by what each adds and taken over inverse squares, is 209 cm⁻¹. That leaves out those under 127 cm⁻¹, which together add only 0.03.", "Optical vibrations at Γ, without the longitudinal shift, run from 43 to 266 cm⁻¹, and number 45. The lowest optical vibration's kinetic energy is 53% Cu and 47% Se, and the highest one's 60% Ge and 39% Se. With the field that a long polar wave brings, the highest frequency in any direction is 273 cm⁻¹.", "A comparison in PBEsol, with a U of 3.9 eV on Mn, on the crystal relaxed again, gave no result. In PBEsol+U the least direct gap is only 0.21 eV, under our limit of 0.3 eV, below which the response to a field may not be converged. That relaxation, and any run in PBEsol with phonons or Berry phases, count in this record's times, but not in its values.", "The remaining notes are on the crystal's structure and ground state.", "Without a U, the gap in r²SCAN of a compound with moments on an open d shell can be several times too narrow."]}, "run_times": {"this_property": ["r²SCAN finite-difference Γ-point phonons with their ground state (32 atoms, 54 k-points, spin-polarised): 4.9 h on 16 vCPUs (AMD EPYC).", "r²SCAN single point with Berry-phase polarisation, 49 runs (32 atoms, 96 k-points, spin-polarised): 15 to 55 min each on 16 vCPUs, summing to 24 h.", "HSE06 single point (32 atoms, 16 k-points, spin-polarised): 4.2 min on 16 vCPUs (AMD EPYC).", "HSE06 DFPT permittivity and Born charges with their ground state, unfinished (32 atoms, 16 k-points, spin-polarised): 20 h on 32 vCPUs (AMD EPYC).", "PBEsol+U single point, 2 runs (32 atoms, 16 k-points, spin-polarised): 59 to 60 s each on 4 vCPUs (AMD EPYC).", "PBEsol+U single point, 3 runs (32 atoms, spin-polarised): from 44 s to 3.0 min (both of those: 54 k-points) on 16 vCPUs, summing to 5.4 min.", "PBEsol+U search for the lowest filling of the orbitals (32 atoms, 9 k-points, spin-polarised, light settings): 68 s on 4 vCPUs (AMD EPYC).", "PBEsol+U single point with band energies, 8 runs (32 atoms, 54 k-points, spin-polarised): from 44 s (bands at 1 k-point) to 3.2 min (bands at 88 k-points) on 16 vCPUs (AMD EPYC), summing to 11 min.", "PBEsol+U DFPT permittivity and Born charges with their ground state (32 atoms, 54 k-points, spin-polarised): 2.8 h on 32 vCPUs (Intel Xeon).", "PBEsol+U DFPT permittivity and Born charges with their ground state (32 atoms, 240 k-points, further k-points of its own for the field's response, spin-polarised): 20 min on 32 vCPUs (AMD EPYC).", "PBEsol+U relaxation (32 atoms, 32 k-points, spin-polarised, 5 steps): 63 s on 16 vCPUs (AMD EPYC).", "Together these used 1202 vCPU-hours."]}}